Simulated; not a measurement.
{"material": "TiN(001) on ZrO₂(−111) (baddeleyite structure)", "family": "metal films on oxides and halides", "design": {"metal": "TiN(001)", "substrate": "ZrO2(-111)"}, "interface": "TiN(001) on ZrO₂(−111) (baddeleyite structure)", "metal_structure": "rock salt", "model": "A clean film on a clean face, at 0 K. It is strained to a common cell with at least six of its atoms to a layer, and never to a smaller one or a multiple of that, even where the two lattices match, so it usually meets the face at many different sites. The work of adhesion is the work to part them, or twice the metal's surface energy if that is less. The contact angle follows from it by the Young–Dupré equation.", "method": "r²SCAN+rVV10 with PAW at 450 eV, in the DFT code. The learned potential PET-MAD searched for the face's reconstruction and the film's placing, and DFT relaxed the lowest that it found, with the ceramic's lower half held and the film's outer layers rigid. There is no dipole correction. Each material's crystal and surface energy, and an insulator's band edges, were calculated once beforehand, and aren't among this design's timed runs.", "check_against_measurements": {"summary": "The work of adhesion was compared with published wetting, mostly read at second hand (Harding 1970, Ogino 1973, Li 1992, Gladkikh 2015, and others). Nearly all is of liquid drops, whose works were divided by 0.78, the median ratio of the liquids' measured tensions to the calculated surface energies. On 46 pairs, changes were 0.73 J/m² off, against 0.84 for predicting none, but changes of substrate alone were no better than predicting none, and Fe, Co and Ni on silica came out about 1 J/m² too low. So the least change is supported only for a change of metal. A single contact angle, fitted to all pairs, does better, at 0.60. Pairs that reacted in the laboratory were left out, though some are allowed here, such as Ti on MgO. The angle was not scored, and the height and the barrier are unchecked. Three pairs that were found later, on Y₂O₃ and BaTiO₃, were missed by 0.4 to 0.6 J/m², and leave those figures nearly as they are. Only 16 of the listed crystals were compared, so the rest are unchecked, as are films of Sb, Bi and compounds.", "properties": {"work of adhesion": {"bar": "missed, with an error in a change of 0.73 J/m² where at most 0.45 was allowed, and 73% of signs right where 80% were needed", "least_change_taken_as_resolved": "0.8 J/m²"}}, "failed": {"a work of adhesion's change between two substrates": "an error in a change of 0.68 J/m², against a bar of 0.45 and 0.60 for predicting no change"}}, "warnings": ["The film is perfectly ordered, and none of its elements is let gather at a face. Its contact angle is only formal."], "work_of_adhesion_J_per_m2": 1.52, "work_to_part_J_per_m2": 1.52, "work_to_part_before_sides_relax_J_per_m2": 2.41, "work_to_part_by_PET_MAD_J_per_m2": 1.01, "given_back_as_sides_relax_J_per_m2": {"film": 0.23, "ceramic": 0.66}, "contact_angle_degrees": 98, "metal_surface_energy_J_per_m2": 1.78, "ceramic_surface_energy_mean_of_both_faces_J_per_m2": 1.38, "first_layer_above_highest_ceramic_atom_angstrom": 1.82, "first_layer_to_nearest_ceramic_atom": {"N–O": {"least_angstrom": 2.57, "mean_angstrom": 2.74, "film_atoms": 10, "film_atoms_near_the_least": 9, "near_means_within_angstrom": 0.35}, "N–Zr": {"least_angstrom": 2.39, "mean_angstrom": 3.01, "film_atoms": 10, "film_atoms_near_the_least": 5, "near_means_within_angstrom": 0.35}, "Ti–O": {"least_angstrom": 1.92, "mean_angstrom": 2.27, "film_atoms": 10, "film_atoms_near_the_least": 8, "near_means_within_angstrom": 0.35}, "Ti–Zr": {"least_angstrom": 3.01, "mean_angstrom": 3.28, "film_atoms": 10, "film_atoms_near_the_least": 7, "near_means_within_angstrom": 0.35}}, "in_the_top_angstrom_of_a_cell_of_the_bare_face": "4 O and 1 Zr", "area_angstrom2": 88.7, "film_principal_strains": [0.0138, -0.0199], "angle_as_laid_between_film_shortest_in_plane_bond_and_face_shortest_repeat_degrees": 17.9, "k_mesh": [4, 2, 1], "electron_barrier_with_HSE06_edges_eV": 1.0, "ceramic_HSE06_gap_on_its_mesh_eV": 5.23, "barrier_range_over_the_middle_atoms_eV": 0.93, "barrier_definition": "The bulk's HSE06 conduction edge, lined up on the electrostatic potential at the slab's middle atoms, less the slab's r²SCAN+rVV10 Fermi level. The range is the span of those atoms' line-ups. That span is between single sites of a thin, relaxed slab, and isn't the mean's error. In 173 test designs the innermost atoms alone moved the mean by at most about 0.25 eV.", "bulk_HSE06_and_r2SCAN_edges_seconds_on_16_CPUs": 103, "crystals": ["ZrO₂ is indexed in P21/c, with a = 5.131 Å, b = 5.232 Å, c = 5.290 Å, β = 99.2°, as DFT relaxed it."], "structure_relaxed_by_PET_MAD": {"cell_angstrom": [[6.755, 0.0, 0.0], [-0.245, 13.131, 0.0], [0.0, 0.0, 27.857]], "elements": ["O", "O", "O", "O", "O", "O", "Zr", "Zr", "O", "O", "Zr", "Zr", "Zr", "Zr", "O", "O", "Zr", "Zr", "O", "O", "O", "O", "O", "O", "O", "O", "O", "O", "O", "O", "Zr", "Zr", "O", "O", "Zr", "Zr", "Zr", "Zr", "O", "O", "Zr", "Zr", "O", "O", "O", "O", "O", "O", "O", "O", "O", "O", "O", "O", "Zr", "Zr", "O", "O", "Zr", "Zr", "Zr", "Zr", "O", "O", "Zr", "Zr", "O", "O", "O", "O", "O", "O", "Ti", "Ti", "Ti", "Ti", "Ti", "Ti", "Ti", "Ti", "Ti", "Ti", "N", "N", "N", "N", "N", "N", "N", "N", "N", "N", "Ti", "Ti", "Ti", "Ti", "Ti", "Ti", "Ti", "Ti", "Ti", "Ti", "N", "N", "N", "N", "N", "N", "N", "N", "N", "N", "Ti", "Ti", "Ti", "Ti", "Ti", "Ti", "Ti", "Ti", "Ti", "Ti", "N", "N", "N", "N", "N", "N", "N", "N", "N", "N", "Ti", "Ti", "Ti", "Ti", "Ti", "Ti", "Ti", "Ti", "Ti", "Ti", "N", "N", "N", "N", "N", "N", "N", "N", "N", "N"], "positions_angstrom": [[1.728, 1.572, 5.5], [4.982, 8.137, 5.5], [4.702, 2.448, 5.938], [1.202, 9.013, 5.938], [3.224, 5.801, 6.017], [6.479, 12.367, 6.017], [6.711, 1.498, 6.373], [3.211, 8.064, 6.373], [0.113, 3.634, 6.358], [3.368, 10.199, 6.358], [4.855, 4.407, 6.643], [1.355, 10.973, 6.643], [1.436, 5.115, 6.913], [4.691, 11.681, 6.913], [6.225, 6.0, 6.698], [2.725, 12.566, 6.698], [3.099, 1.501, 6.938], [6.354, 8.067, 6.938], [2.896, 3.671, 7.44], [6.15, 10.236, 7.44], [5.1, 0.525, 7.634], [1.6, 7.091, 7.634], [1.13, 1.45, 7.989], [4.385, 8.015, 7.989], [5.102, 4.09, 8.623], [1.602, 10.656, 8.623], [1.15, 4.805, 9.0], [4.405, 11.371, 9.0], [3.37, 1.708, 9.226], [-0.13, 8.273, 9.226], [3.125, 3.917, 9.546], [6.38, 10.483, 9.546], [3.343, 5.962, 9.634], [-0.157, 12.528, 9.634], [4.875, 0.29, 9.808], [1.375, 6.855, 9.808], [1.389, 0.954, 9.969], [4.644, 7.52, 9.969], [6.181, 1.846, 10.203], [2.644, 8.436, 10.248], [6.382, 3.888, 10.235], [2.868, 10.474, 10.212], [6.151, 6.081, 10.492], [2.682, 12.706, 10.642], [1.623, 2.958, 10.881], [4.853, 9.567, 10.721], [4.366, 3.748, 11.238], [0.927, 10.476, 11.216], [1.657, 6.225, 11.774], [4.951, 12.821, 11.814], [1.151, 0.65, 12.352], [4.393, 7.215, 12.12], [6.604, 4.202, 12.339], [3.203, 10.608, 12.332], [6.346, 6.31, 12.611], [2.943, 12.848, 12.778], [3.285, 1.802, 13.304], [6.623, 8.367, 12.383], [1.266, 2.714, 13.015], [4.687, 9.212, 12.765], [4.592, 3.462, 13.251], [1.296, 9.685, 13.108], [2.45, 4.274, 13.707], [6.054, 10.392, 13.723], [2.822, 6.367, 13.435], [6.252, 12.498, 13.392], [6.194, 2.358, 13.914], [2.994, 8.504, 13.805], [4.793, 5.485, 13.86], [1.512, 11.655, 13.84], [0.886, 6.771, 14.077], [4.401, 12.572, 14.165], [4.82, 5.741, 15.997], [2.091, 4.424, 15.999], [6.177, 3.071, 16.052], [3.314, 8.46, 15.982], [7.387, 7.101, 15.985], [4.551, 12.373, 16.114], [1.882, 11.127, 16.049], [5.976, 9.79, 16.017], [3.213, 14.94, 16.136], [7.277, 13.693, 16.236], [4.16, 3.743, 15.892], [1.446, 2.469, 15.903], [5.234, 14.304, 16.144], [2.761, 6.413, 15.86], [6.808, 5.069, 15.997], [3.928, 10.407, 15.964], [1.248, 9.134, 15.847], [5.37, 7.779, 15.852], [2.524, 13.045, 16.068], [6.597, 11.781, 15.992], [6.787, 5.128, 18.104], [4.115, 3.827, 18.091], [1.423, 2.542, 18.123], [5.36, 7.761, 18.055], [2.717, 6.439, 18.058], [6.62, 11.684, 18.142], [3.942, 10.362, 18.112], [1.274, 9.075, 18.062], [5.228, 14.329, 18.189], [2.561, 13.0, 18.174], [4.75, 5.787, 18.087], [2.077, 4.483, 18.084], [6.142, 3.16, 18.121], [3.318, 8.408, 18.074], [7.416, 7.101, 18.087], [4.59, 12.346, 18.168], [1.909, 11.04, 18.111], [5.992, 9.726, 18.088], [3.202, 14.988, 18.136], [7.279, 13.674, 18.178], [4.73, 5.789, 20.244], [2.053, 4.476, 20.244], [6.13, 3.163, 20.244], [3.33, 8.416, 20.244], [7.408, 7.102, 20.244], [4.608, 12.355, 20.244], [1.93, 11.042, 20.244], [6.008, 9.729, 20.244], [3.208, 14.981, 20.244], [7.285, 13.668, 20.244], [4.092, 3.82, 20.244], [1.414, 2.506, 20.244], [5.246, 14.325, 20.244], [2.692, 6.446, 20.244], [6.769, 5.133, 20.244], [3.969, 10.385, 20.244], [1.292, 9.072, 20.244], [5.369, 7.759, 20.244], [2.569, 13.012, 20.244], [6.646, 11.698, 20.244], [6.769, 5.133, 22.357], [4.092, 3.82, 22.357], [1.414, 2.506, 22.357], [5.369, 7.759, 22.357], [2.692, 6.446, 22.357], [6.646, 11.698, 22.357], [3.969, 10.385, 22.357], [1.292, 9.072, 22.357], [5.246, 14.325, 22.357], [2.569, 13.012, 22.357], [4.73, 5.789, 22.357], [2.053, 4.476, 22.357], [6.13, 3.163, 22.357], [3.33, 8.416, 22.357], [7.408, 7.102, 22.357], [4.608, 12.355, 22.357], [1.93, 11.042, 22.357], [6.008, 9.729, 22.357], [3.208, 14.981, 22.357], [7.285, 13.668, 22.357]]}, "structure_relaxed_by_DFT": {"cell_angstrom": [[6.755, 0.0, 0.0], [-0.245, 13.131, 0.0], [0.0, 0.0, 27.857]], "elements": ["O", "O", "O", "O", "O", "O", "Zr", "Zr", "O", "O", "Zr", "Zr", "Zr", "Zr", "O", "O", "Zr", "Zr", "O", "O", "O", "O", "O", "O", "O", "O", "O", "O", "O", "O", "Zr", "Zr", "O", "O", "Zr", "Zr", "Zr", "Zr", "O", "O", "Zr", "Zr", "O", "O", "O", "O", "O", "O", "O", "O", "O", "O", "O", "O", "Zr", "Zr", "O", "O", "Zr", "Zr", "Zr", "Zr", "O", "O", "Zr", "Zr", "O", "O", "O", "O", "O", "O", "Ti", "Ti", "Ti", "Ti", "Ti", "Ti", "Ti", "Ti", "Ti", "Ti", "N", "N", "N", "N", "N", "N", "N", "N", "N", "N", "Ti", "Ti", "Ti", "Ti", "Ti", "Ti", "Ti", "Ti", "Ti", "Ti", "N", "N", "N", "N", "N", "N", "N", "N", "N", "N", "Ti", "Ti", "Ti", "Ti", "Ti", "Ti", "Ti", "Ti", "Ti", "Ti", "N", "N", "N", "N", "N", "N", "N", "N", "N", "N", "Ti", "Ti", "Ti", "Ti", "Ti", "Ti", "Ti", "Ti", "Ti", "Ti", "N", "N", "N", "N", "N", "N", "N", "N", "N", "N"], "positions_angstrom": [[1.728, 1.572, 5.5], [4.982, 8.137, 5.5], [4.702, 2.448, 5.938], [1.202, 9.013, 5.938], [3.224, 5.801, 6.017], [6.479, 12.367, 6.017], [6.711, 1.498, 6.373], [3.211, 8.064, 6.373], [0.113, 3.634, 6.358], [3.368, 10.199, 6.358], [4.855, 4.407, 6.643], [1.355, 10.973, 6.643], [1.436, 5.115, 6.913], [4.691, 11.681, 6.913], [6.225, 6.0, 6.698], [2.725, 12.566, 6.698], [3.099, 1.501, 6.938], [6.354, 8.067, 6.938], [2.896, 3.671, 7.44], [6.15, 10.236, 7.44], [5.1, 0.525, 7.634], [1.6, 7.091, 7.634], [1.13, 1.45, 7.989], [4.385, 8.015, 7.989], [5.102, 4.09, 8.623], [1.602, 10.656, 8.623], [1.15, 4.805, 9.0], [4.405, 11.371, 9.0], [3.37, 1.708, 9.226], [-0.13, 8.273, 9.226], [3.125, 3.917, 9.546], [6.38, 10.483, 9.546], [3.343, 5.962, 9.634], [-0.157, 12.528, 9.634], [4.875, 0.29, 9.808], [1.375, 6.855, 9.808], [1.389, 0.954, 9.969], [4.644, 7.52, 9.969], [6.176, 1.852, 10.113], [2.647, 8.437, 10.199], [6.419, 3.856, 10.276], [2.866, 10.478, 10.226], [6.138, 6.07, 10.46], [2.669, 12.68, 10.606], [1.62, 2.956, 10.831], [4.853, 9.576, 10.703], [4.365, 3.731, 11.205], [0.917, 10.445, 11.188], [1.646, 6.23, 11.736], [4.9, 12.998, 11.8], [1.149, 0.662, 12.252], [4.372, 7.22, 12.09], [6.596, 4.174, 12.344], [3.206, 10.587, 12.305], [6.328, 6.274, 12.577], [2.972, 12.853, 12.765], [3.264, 1.774, 13.455], [6.6, 8.343, 12.315], [1.21, 2.597, 13.243], [4.696, 9.216, 12.767], [4.494, 3.49, 13.219], [1.281, 9.629, 13.099], [2.422, 4.284, 13.66], [6.083, 10.297, 13.761], [2.795, 6.366, 13.417], [6.347, 12.511, 13.396], [6.035, 2.481, 13.974], [2.983, 8.496, 13.769], [4.756, 5.498, 13.822], [1.522, 11.608, 13.786], [0.855, 6.783, 14.014], [4.425, 12.453, 14.091], [4.792, 5.736, 15.933], [2.041, 4.424, 15.893], [6.112, 3.104, 15.952], [3.298, 8.451, 15.91], [7.32, 7.127, 15.912], [4.52, 12.371, 16.01], [1.86, 11.113, 15.962], [5.95, 9.797, 15.909], [3.174, 14.939, 15.985], [7.233, 13.708, 16.015], [4.104, 3.755, 15.846], [1.392, 2.477, 15.721], [5.18, 14.302, 16.093], [2.73, 6.417, 15.801], [6.762, 5.082, 15.95], [3.893, 10.406, 15.932], [1.216, 9.13, 15.767], [5.333, 7.776, 15.793], [2.5, 13.039, 15.99], [6.564, 11.766, 15.938], [6.752, 5.138, 18.033], [4.077, 3.822, 18.009], [1.377, 2.529, 17.984], [5.326, 7.761, 17.963], [2.67, 6.443, 17.958], [6.588, 11.709, 18.038], [3.914, 10.366, 18.039], [1.24, 9.08, 17.968], [5.203, 14.328, 18.096], [2.516, 13.011, 18.074], [4.704, 5.788, 18.007], [2.036, 4.481, 17.995], [6.1, 3.163, 18.03], [3.283, 8.414, 17.997], [7.38, 7.106, 18.003], [4.55, 12.352, 18.07], [1.873, 11.046, 18.024], [5.959, 9.733, 18.004], [3.164, 14.987, 18.024], [7.242, 13.676, 18.058], [4.69, 5.791, 20.15], [2.013, 4.478, 20.15], [6.09, 3.164, 20.15], [3.29, 8.417, 20.15], [7.367, 7.104, 20.15], [4.567, 12.356, 20.15], [1.89, 11.043, 20.15], [5.967, 9.73, 20.15], [3.167, 14.983, 20.15], [7.245, 13.67, 20.15], [4.051, 3.821, 20.15], [1.374, 2.508, 20.15], [5.206, 14.326, 20.15], [2.651, 6.447, 20.15], [6.728, 5.134, 20.15], [3.929, 10.387, 20.15], [1.251, 9.074, 20.15], [5.329, 7.76, 20.15], [2.529, 13.013, 20.15], [6.606, 11.7, 20.15], [6.728, 5.134, 22.263], [4.051, 3.821, 22.263], [1.374, 2.508, 22.263], [5.329, 7.76, 22.263], [2.651, 6.447, 22.263], [6.606, 11.7, 22.263], [3.929, 10.387, 22.263], [1.251, 9.074, 22.263], [5.206, 14.326, 22.263], [2.529, 13.013, 22.263], [4.69, 5.791, 22.263], [2.013, 4.478, 22.263], [6.09, 3.164, 22.263], [3.29, 8.417, 22.263], [7.367, 7.104, 22.263], [4.567, 12.356, 22.263], [1.89, 11.043, 22.263], [5.967, 9.73, 22.263], [3.167, 14.983, 22.263], [7.245, 13.67, 22.263]]}, "run_times": ["search of a film's placings with PET-MAD (152 atoms): 111 s on 16 vCPUs (AMD EPYC).", "r²SCAN+rVV10 relaxation of a slab, 5 runs (72 to 152 atoms): 39 to 558 s each on 16 vCPUs (AMD EPYC, Intel Xeon).", "r²SCAN+rVV10 levels of a slab (152 atoms): 66 s on 16 vCPUs (AMD EPYC)."]}